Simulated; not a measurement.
{"formula": "SrYGaS4", "space_group": "P2_1/m", "property": "elastic stiffness", "method": {"name": "r²SCAN, from the stresses under small strains with the atoms relaxed, at 0 K", "program": "dft", "known_error": "In our tests of r²SCAN on semiconductors and insulators without moments, the bulk modulus was typically 6% from the measured one (167 crystals), and the shear modulus 4%, mostly too high (57)."}, "notes": ["The remaining notes are on the crystal's structure and ground state.", "The gap in r²SCAN is typically 20 to 30% too narrow, by our tests."], "caution": "Some of these results are doubtful; see the notes after them.", "structure": {"cell": {"a": 6.512, "b": 6.663, "c": 8.017, "beta": 107.15}, "sites": [["Sr", "2e", 0.2478, 0.25, 0.0599], ["Y", "2e", 0.2223, 0.25, 0.5546], ["Ga", "2e", 0.7606, 0.25, 0.6803], ["S", "2e", 0.5489, 0.25, 0.4052], ["S", "2e", 0.5599, 0.25, 0.8629], ["S", "4f", 0.0019, 0.5051, 0.7292]], "relaxed_in": "r²SCAN", "starting_structure": "a calculated one from the Alexandria database"}, "values": {"bulk_modulus_GPa": null, "shear_modulus_GPa": null, "young_modulus_GPa": null, "poisson_ratio": null, "elastically_stable": null, "elastic_constants_GPa": null, "density_g_per_cm3": 3.74}, "ground_state": {"method": "r²SCAN", "program": "dft", "energy_above_hull_meV_per_atom": 83, "magnetic_order": "none"}, "notes_on_the_results": {"notes": ["A strain of about 1% moves atoms by up to 0.20 Å, too far for the stresses to be taken as linear in it, so there are no reliable elastic constants. The crystal is very soft along that motion, or unstable. Atoms of the site S1, counting that element's sites in the structure's order, move furthest, one of them roughly along b, under the strain ε₅ = −1.5%, ε₆ = +1.5% (x along a and y in the plane of a and b).", "A linear fit to the stresses all the same gives, in GPa, C₁₁ = 101, C₁₂ = 18.4, C₁₃ = 27.4, C₂₂ = 59.1, C₂₃ = 19.3, C₃₃ = 102, C₄₄ = 7.7, C₅₅ = 34.3, C₆₆ = −48.0, C₁₅ = −12.7, C₂₅ = 0.5, C₃₅ = −1.2, C₄₆ = 6.5 (atoms relaxed under strains of about 1%, x along a and y in the plane of a and b). By those the crystal would be mechanically unstable, but such a fit can't show that it is. These numbers may be far off, and don't count as results."]}, "run_times": {"this_property": ["r²SCAN relaxation in a fixed cell for the elastic constants, 8 runs (14 atoms, 60 k-points): from 12 s (5 steps) to 39 s (7 steps) on 16 vCPUs, summing to 3.1 min."]}}